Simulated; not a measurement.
{"formula": "Ca5Ge3O11", "space_group": "P-1", "property": "point defect", "of": {"defect": "Al on Ge's site", "site": ["Ge", "2i", 0.1939, 0.1828, 0.4636]}, "method": {"name": "r²SCAN supercell at one k-point, searched from several starting structures in PBEsol, corrected for its size, and set against HSE06's band edges", "program": "VASP 6.6.1, with our DFT code for the band edges and the permittivity, and pydefect 0.10.1 for the correction", "known_error": "Twenty-four acceptors' levels were 0.26 eV from measured ones on average, and mostly too deep; formation energies were 0.5 eV off for Schottky and Frenkel pairs, nearly all in halides, and a like calculation of neutral oxygen vacancies was 0.8 eV off."}, "notes": ["Charges from +1 to −1 were calculated, in a supercell of 114 atoms whose images lie 10.9 Å apart. There, at one mean-value k-point, away from Γ, VASP relaxed twelve defect structures with PBEsol, and then, with r²SCAN, the best at each charge that the defect held. A relaxation stops, often at its first step in the second functional, once it is predicted to gain under 4 meV more in the first or 8 meV in the second, and that gain is counted. One that runs out of steps may have up to 50 meV left. The size correction (after Kumagai and Oba) uses a static permittivity of 8.8 to 12.8 by axis. Of three sites it is on the one that is lowest at a charge of −1, by 0.18 and 0.63 eV in PBEsol. Its other charges were started only there, and on another site its levels may differ.", "Only the nearest neighbours are listed, so longer bonds may be left out.", "The remaining notes are on the crystal's structure and ground state.", "The gap in r²SCAN is typically 20 to 30% too narrow, by our tests."], "caution": "Some of these results are doubtful; see the notes after them.", "structure": {"cell": {"a": 6.96, "b": 6.981, "c": 11.019, "alpha": 85.45, "beta": 84.47, "gamma": 77.53}, "sites": [["Ca", "2i", 0.0032, 0.0325, 0.2431], ["Ca", "2i", 0.0747, 0.4506, 0.7536], ["Ca", "2i", 0.2887, 0.7009, 0.0044], ["Ca", "2i", 0.318, 0.6743, 0.4931], ["Ca", "2i", 0.4596, 0.0947, 0.7681], ["Ge", "2i", 0.1939, 0.1828, 0.4636], ["Ge", "2i", 0.2059, 0.2142, 0.0159], ["Ge", "2i", 0.4542, 0.4263, 0.2675], ["O", "2i", 0.0107, 0.6859, 0.8946], ["O", "2i", 0.0251, 0.7118, 0.6051], ["O", "2i", 0.1319, 0.1533, 0.8766], ["O", "2i", 0.1645, 0.1579, 0.621], ["O", "2i", 0.248, 0.5779, 0.2117], ["O", "2i", 0.2834, 0.9664, 0.3873], ["O", "2i", 0.2924, 0.9941, 0.1025], ["O", "2i", 0.3658, 0.3414, 0.4237], ["O", "2i", 0.3742, 0.3612, 0.9633], ["O", "2i", 0.3991, 0.7788, 0.7956], ["O", "2i", 0.4085, 0.4274, 0.6696]], "relaxed_in": "r²SCAN", "starting_structure": "a measured one from the Crystallography Open Database"}, "values": {"stable_charges": null, "transition_levels": null}, "ground_state": {"method": "r²SCAN", "program": "our DFT code", "energy_above_hull_meV_per_atom": 10, "magnetic_order": "none"}, "notes_on_the_results": {"notes": ["The band edges are HSE06's, by our DFT code, 5.2 eV apart. Aligned by the mean electrostatic potential, HSE06's valence-band top lies 0.76 eV below r²SCAN's, and its conduction-band bottom 0.31 eV above r²SCAN's, whose gap is 4.11 eV with the supercell's settings. Unless it is said below, a deep level stays put while those edges move, so its depth changes by that edge's shift.", "The defect's levels aren't settled, since at a charge of +1 and −1 a run didn't finish or didn't settle.", "The study goes on without counting those runs of the defect, so none of the numbers below is settled. As the Fermi level rises through the gap, the defect's charge goes from 0 to −1. (0/−1) lies 1.53 eV above the valence-band top and 3.66 eV below the conduction-band bottom: its hole traps itself on a single O (one with 1 Al and 3 Ca neighbours). That comes from the closed shell's own orbital, counted from the band edge, which avoids the self-interaction that spreads such a carrier. This level moves with that edge, so HSE06's shift is no part of its depth.", "At a charge of −1, it has 4 O at 1.74 to 1.80 Å, where Ge had 4 O at 1.73 to 1.80 Å. At a charge of 0 the defect has the trapped hole. 78% of its orbital is on one O, with 14% on another O nearby. The first O's bond to Al, of 1.74 Å, lengthens by 0.04 Å, and its 3 bonds to Ca, of 2.28 to 2.55 Å, lengthen by between 0.08 and 0.63 Å. The O moves 0.41 Å relative to those neighbours.", "Formation energy, not settled: 0.93 eV with the Fermi level in mid-gap (2.00 eV at the valence-band top and −1.66 eV at the conduction-band bottom), under the conditions of growth that favour the defect most, with chemical potentials, counted from the elements at 0 K, of −7.15 eV for Al and −3.53 eV for Ge, in equilibrium with O₂ gas at 1000 K and 1 bar, solid CaGeO₃ from the Materials Project, solid Ca₂GeO₄ from the Materials Project and solid Ca₃Al₂Ge₃O₁₂ from the Materials Project. Where the energy is below zero, the defect would form until it had moved the Fermi level. These energies put the crystal 10 meV per atom above its competing phases of other formulas, which is within the functional's error, so it is taken as level with them, which narrows the chemical potentials' range or fixes them.", "At a charge of 0 the defect can capture an electron from the conduction-band bottom, which frees 3.66 eV. Its luminescence isn't settled, since its levels aren't, so these numbers are only for information. The atoms then move, by 3.5 amu^½ Å in mass-weighted distance, and give 1.33 eV to phonons, so the emission peaks at 2.33 eV. Of that relaxation, 0.39 eV is the correction for the cell's size, mostly for the ions' polarisation beyond it. The motion and its forces are only those within the cell. By the forces that set off that motion, the phonons' mean energy is 57 meV, and so the Huang–Rhys factor is 24. That makes the band 0.65 eV wide at half its height in the cold, and 0.72 eV at 300 K. The two states' parabolas cross 1.0 eV up, which is the classical barrier to capture without light. Any error in HSE06's gap passes into these energies.", "At a charge of +1 and −1 at least one starting structure didn't settle, or rearranged the whole cell, and is left out."]}, "run_times": {"this_property": ["Our DFT code, r²SCAN single point (38 atoms, 18 k-points): 9 s on 16 vCPUs (AMD EPYC).", "Our DFT code, HSE06 single point with band energies (38 atoms, 12 k-points, bands at 2 k-points): 4.3 min on 16 vCPUs (AMD EPYC).", "Our DFT code, r²SCAN single point with band energies (38 atoms, 48 k-points, bands at 4 k-points): 20 s on 16 vCPUs (AMD EPYC).", "Our DFT code, r²SCAN DFPT Γ-point phonons, permittivity and Born charges with their ground state (38 atoms, 18 k-points, further k-points of its own for the field's response): 2.5 min on 16 vCPUs (AMD EPYC).", "pydefect, finite-size charge corrections, 15 runs: 2 to 8 s each on 4 vCPUs, summing to 54 s.", "Its runs, timed or not, include those on the perfect crystal, and any on an element, but not those behind its hull of competing phases."]}}